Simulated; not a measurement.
{"conductor": "NiSi2 (fluorite)", "boundary": "Σ83 (735)[11-2] symmetric tilt boundary", "disorientation_deg": 42.7, "series": ["The resistance of grain boundaries in NiSi2 (fluorite): symmetric tilt about [11-2]", "The resistance of the Σ83 (735)[11-2] symmetric tilt boundary in cubic conductors"], "method": "Landauer transmission at zero bias between two semi-infinite perfect crystals, from plane-wave PAW DFT in our DFT code, in r²SCAN, PBEsol and LAK (the meta-GGA of Lebeda, Aschebrock and Kümmel), all on one structure. The junction's potential comes from a slab of 242 atoms, with about 15 Å or more of each crystal, k-points that span 57 Å or more, Fermi–Dirac occupations at 300 K and no search for lower electronic states. Each crystal's potential comes from a bulk run of its own. The plane waves fade out smoothly around 480 eV in r²SCAN, 360 eV in PBEsol and 570 eV in LAK. The conductance per area, G, is averaged over the electrons' energies at 300 K, with the atoms at rest, and is summed over 726 inequivalent k-points in r²SCAN, which the program refined. With G₁ and G₂ the perfect crystals' ballistic conductances, the specific resistance is 1/G − (1/G₁ + 1/G₂)/2, a formula that takes the arriving electrons' directions to be randomised. 1 fΩ m² is 10⁻¹⁵ Ω m². In r²SCAN, PBEsol and LAK we left out the program's second self-consistent run, at 300 K and on refined k-points.", "structure_found_by": "The clean boundary is flat, ordered and at 0 K. 944 trials on interatomic potentials, ranked by the learned potential PET-MAD, proposed its forms, at the crystal's own composition. r²SCAN relaxed the best in a periodic bicrystal, whose boundaries are about 12 Å apart, and this is the lowest that ended soundly, or the simplest that ties with it. It was then set between two perfect crystals at r²SCAN's lattice, which were held at the offset of that bicrystal's grains, and r²SCAN relaxed the 18 Å between them again, in a slab with about 7 Å or more of each.", "tests": "On 15 ordered grain boundaries in 11 conductors, 25 Å of each crystal in the slab changed the resistance by at most 0.5%. Relaxing a region about 10 Å thicker around each of those boundaries changed its resistance by at most 2%. As a second code, SIESTA with TBtrans repeated 200 of our smaller ordered boundaries in PBEsol, on the same structures and by the same formula. Of those, 95 had a guest, and 183 were drawn at random. It gave no result on 2 more. Our DFT code's whole resistance differed from SIESTA's by a median 1.3%, and by at most 20%.", "lab_check": "We found no usable measurement of the resistance of a boundary or fault in such a compound. On elemental metals' clean boundaries this method missed its lab check, as in earlier studies, since real polycrystals resisted up to several times as much.", "results": {"r²SCAN": {"specific_resistance_fOhm_m2": 2.77, "conductance_per_fOhm_m2": 0.2195, "perfect_crystal's_ballistic_conductance_per_fOhm_m2": 0.56, "percent_of_channels_reflected": 60.8, "program's_estimate_of_the_k_sum's_error_in_the_conductance_percent": 0.7}, "PBEsol": {"specific_resistance_fOhm_m2": 2.28, "conductance_per_fOhm_m2": 0.2535, "perfect_crystal's_ballistic_conductance_per_fOhm_m2": 0.6, "percent_of_channels_reflected": 57.7, "program's_estimate_of_the_k_sum's_error_in_the_conductance_percent": 0.8}, "LAK": {"specific_resistance_fOhm_m2": 3.09, "conductance_per_fOhm_m2": 0.2023, "perfect_crystal's_ballistic_conductance_per_fOhm_m2": 0.539, "percent_of_channels_reflected": 62.4, "program's_estimate_of_the_k_sum's_error_in_the_conductance_percent": 0.8}}, "range_across_methods_as_percent_of_their_mean": 29.9, "resistivity_that_one_such_boundary_across_a_line_every_10_nm_would_add_uOhm_cm": {"r²SCAN": 27.7, "PBEsol": 22.8, "LAK": 30.9}, "copper_calculated_likewise": {"boundary": "Σ5 (210)[001] symmetric tilt boundary", "specific_resistance_fOhm_m2": {"r²SCAN": 0.142, "PBEsol": 0.14, "LAK": 0.146}, "this_boundary's_over_that": {"r²SCAN": 20, "PBEsol": 16, "LAK": 21}}, "the_boundary": {"about": "In r²SCAN, for the clean boundary in the periodic bicrystal. A bond joins unlike atoms within 2.92 Å. An atom is disturbed if its neighbours lie, as a root mean square, over a tenth of the shortest bond from their places in either grain.", "lattice_constants_A": [5.386, 5.386, 5.386], "energy_J_m2": 0.989, "excess_volume_A3_per_A2": 0.27, "repeat's_area_A2": 66.1, "the_boundary's_plane_is": "no mirror or glide plane", "disturbed_atoms_per_nm2": 45.4, "net_bonds_missing_per_nm2": 7.6, "shortest_distances_A": {"bicrystal": {"Ni–Ni": 2.52, "Ni–Si": 2.22, "Si–Si": 2.26}, "bulk": {"Ni–Ni": 3.81, "Ni–Si": 2.33, "Si–Si": 2.69}}}, "its_electrons": {"method": "r²SCAN", "percent_reflected_at_0.15_eV_below_the_Fermi_level_at_it_and_0.15_eV_above": [61, 61, 60]}, "structure": {"repeat_in_the_plane_A": [[6.5966, 0.0, 0.0], [-1.0994, 10.0163, 0.0]], "lower_crystal": {"fills_the_heights_below_A": 3.124, "vectors_A": [[6.5966, 0.0, 0.0], [-1.0994, 10.0163, 0.0], [3.2983, -1.8102, 0.5912]], "atoms_A": [["Ni", 1.657, 6.34, 3.789], ["Si", 1.657, 7.064, 6.006], ["Si", 1.657, 8.512, 10.44]]}, "atoms_between_A": [["Ni", 4.952, 8.15, 3.205], ["Si", 4.954, 0.188, 3.35], ["Si", 2.753, 4.3, 3.626], ["Ni", 1.66, 6.35, 3.781], ["Si", 0.551, 8.395, 3.931], ["Si", 6.04, 2.49, 4.226], ["Ni", 4.937, 4.54, 4.397], ["Si", 3.848, 6.601, 4.549], ["Si", 2.745, 0.684, 4.815], ["Ni", 1.644, 2.74, 4.941], ["Si", 0.549, 4.79, 5.097], ["Si", 4.939, 8.888, 5.419], ["Ni", 4.94, 0.926, 5.562], ["Si", 3.829, 2.973, 5.725], ["Si", 1.652, 7.094, 5.992], ["Ni", 0.543, 9.131, 6.127], ["Si", 0.555, 1.163, 6.264], ["Si", 4.918, 5.28, 6.614], ["Ni", 3.841, 7.344, 6.783], ["Si", 2.722, 9.393, 6.918], ["Si", 1.637, 3.484, 7.145], ["Ni", 0.535, 5.543, 7.275], ["Si", -0.545, 7.591, 7.497], ["Si", 4.938, 1.654, 7.782], ["Ni", 3.8, 3.695, 7.953], ["Si", 2.705, 5.769, 8.088], ["Si", 0.541, 9.867, 8.356], ["Ni", 0.574, 1.905, 8.422], ["Si", 6.048, 3.945, 8.555], ["Si", 3.794, 8.084, 9.015], ["Ni", 3.804, 0.112, 9.125], ["Si", 2.739, 2.146, 9.39], ["Si", 0.543, 6.276, 9.53], ["Ni", -0.544, 8.346, 9.695], ["Si", 6.028, 0.362, 9.782], ["Si", 3.721, 4.417, 10.185], ["Ni", 2.669, 6.475, 10.279], ["Si", 0.622, 2.652, 10.611], ["Si", 1.655, 8.584, 10.637], ["Ni", 6.029, 4.657, 10.654], ["Si", 4.923, 6.689, 10.776], ["Si", 3.789, 0.802, 11.502], ["Ni", 2.646, 2.911, 11.861], ["Ni", 6.078, 1.109, 11.892], ["Si", 1.526, 4.995, 11.901], ["Si", 4.958, 3.082, 11.911], ["Si", -0.532, 9.105, 11.917], ["Si", 4.911, 6.667, 13.046], ["Ni", 6.037, 4.649, 13.16], ["Si", 1.658, 8.589, 13.223], ["Si", 0.631, 2.625, 13.195], ["Ni", 2.663, 6.433, 13.532], ["Si", 3.713, 4.374, 13.626], ["Si", 5.983, 0.357, 14.012], ["Ni", -0.57, 8.331, 14.126], ["Si", 0.536, 6.28, 14.283], ["Si", 2.736, 2.095, 14.404], ["Ni", 3.78, 0.069, 14.738], ["Si", 3.774, 8.067, 14.796], ["Si", 6.03, 3.929, 15.254], ["Ni", 0.55, 1.895, 15.393], ["Si", 0.51, 9.86, 15.448], ["Si", 2.69, 5.752, 15.727], ["Ni", 3.783, 3.685, 15.863], ["Si", 4.911, 1.635, 16.014], ["Si", -0.567, 7.578, 16.316], ["Ni", 0.518, 5.531, 16.532], ["Si", 1.621, 3.465, 16.655], ["Si", 2.699, 9.372, 16.91], ["Ni", 3.824, 7.323, 17.038], ["Si", 4.903, 5.263, 17.196], ["Si", 0.533, 1.15, 17.546], ["Ni", 0.515, 9.115, 17.687], ["Si", 1.633, 7.083, 17.816], ["Si", 3.81, 2.961, 18.084], ["Ni", 4.92, 0.917, 18.251], ["Si", 4.914, 8.877, 18.39], ["Si", 0.532, 4.776, 18.707], ["Ni", 1.626, 2.729, 18.869], ["Si", 2.723, 0.673, 18.99], ["Si", 3.83, 6.586, 19.264], ["Ni", 4.921, 4.528, 19.414], ["Si", 6.023, 2.479, 19.582], ["Si", 0.533, 8.384, 19.881], ["Ni", 1.64, 6.34, 20.025], ["Si", 2.735, 4.29, 20.179], ["Si", 4.935, 0.182, 20.462], ["Ni", 4.932, 8.144, 20.608], ["Si", -0.564, 6.093, 20.755], ["Si", 1.641, 1.99, 21.063]], "upper_crystal": {"fills_the_heights_above_A": 21.127, "vectors_A": [[-6.5966, 0.0, 0.0], [1.0994, -10.0163, 0.0], [-3.2983, 1.8102, 0.5912]], "atoms_A": [["Ni", 3.841, 3.677, 15.88], ["Si", 3.841, 2.953, 18.097], ["Si", 3.841, 1.504, 22.531]]}}, "run_times": ["r²SCAN relaxation between two leads, in our DFT code (161 atoms): 148 s on 32 vCPUs (AMD EPYC).", "r²SCAN transmission in our DFT code, in which at least one calculation stopped for want of memory (242 atoms): 1,128 s on 32 vCPUs (AMD EPYC 9755).", "r²SCAN transmission in our DFT code (242 atoms): 373 s on one H100.", "PBEsol transmission in our DFT code (242 atoms): 4,466 s on 32 vCPUs (Intel Xeon).", "LAK transmission in our DFT code, in which at least one calculation stopped for want of memory (242 atoms): 1,447 s on 32 vCPUs (Intel Xeon).", "LAK transmission in our DFT code (242 atoms): 7,945 s on 32 vCPUs (Intel Xeon)."]}